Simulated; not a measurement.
{"formula": "CoNiSi4", "space_group": "P4/mmm", "property": "vacancy", "of": {"defect": "Co vacancy", "charge": 0}, "method": {"name": "r²SCAN supercell, relaxed in a fixed cell", "program": "dft", "known_error": "In 25 pure metals the vacancy's energy was 0.3 eV from the measured one on average and up to 1.1 eV off; no alloy or metallic compound was checked, and of magnetic compounds only two oxides, whose O vacancies were 0.3 and 0.9 eV too high."}, "notes": ["It is in a supercell of 60 atoms that repeats every 10.0 Å.", "In the compound the chemical potential of Co is at most its element's, and wherever it is lower, the vacancy costs less by as much."], "values": {"formation_energy_with_its_atom_put_in_its_element_eV": 2.88, "the_same_with_no_atom_moved_eV": 3.13, "element_as": "ferromagnetic fcc Co (space group Fm-3m, lower in r²SCAN than its usual form)", "change_of_net_moment_muB": 0.0}, "structure": {"cell": {"a": 3.773, "c": 5.33}, "sites": [["Co", "1a", 0, 0, 0], ["Ni", "1d", 0.5, 0.5, 0.5], ["Si", "4i", 0, 0.5, 0.2458]], "relaxed_in": "r²SCAN", "starting_structure": "an ordered model of a disordered alloy, made by putting other elements into a structure from the Materials Project or the Crystallography Open Database and relaxing it with the learned potential PET-OMat"}, "ground_state": {"method": "r²SCAN", "program": "dft", "energy_above_hull_meV_per_atom": 0, "magnetic_order": "none"}, "notes_on_the_results": {"notes": ["Relaxing moves the nearest atoms: 8 Si by 0.07 Å inwards on average.", "A learned potential (PET-OMat) gave DFT its first guess, and found no other low minimum by pushing the atoms around this vacancy."]}, "run_times": {"this_property": ["The learned potential PET-OMat, relaxations of a supercell with a vacancy (59 atoms, 1 defect position): 30 s on 16 vCPUs (AMD EPYC).", "r²SCAN relaxation in a fixed cell, 2 runs (3×3×3 k-mesh, 4 steps): 18 s (60 atoms) and 21 s (59 atoms) on 16 vCPUs (AMD EPYC).", "r²SCAN single point, 4 runs (59 atoms): from 16 s (3×3×3 k-mesh) to 48 s (192 k-points) on 16 vCPUs (AMD EPYC), summing to 1.8 min.", "r²SCAN single point, 2 runs (6 atoms): 5 s (270 k-points) and 9 s (1,920 k-points) on 4 vCPUs (AMD EPYC).", "Together these used 48 vCPU-minutes.", "Its runs, timed or not, include those on the perfect crystal, but not any shared ones behind its element's energy."]}}